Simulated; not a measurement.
{"formula": "Y4GaS3", "space_group": "I4/mmm", "property": "electric field gradients and quadrupole couplings", "method": {"name": "r²SCAN", "program": "dft", "known_error": "In our tests on 74 crystals, 83 quadrupole couplings of various elements lay typically 10% from the measured ones, and within 25% four times in five, though small ones can be far off."}, "notes": ["The gradients are for atoms at rest. Vzz is the tensor's principal value of largest size. A coupling is the size of eQVzz/h, for the isotope's tabulated quadrupole moment Q (Stone, IAEA, INDC(NDS)-0833, 2021). A site's number counts its element's sites in the structure's order."], "structure": {"cell": {"a": 5.628, "c": 11.288}, "sites": [["Y", "4c", 0, 0.5, 0], ["Y", "4e", 0, 0, 0.2508], ["Ga", "2a", 0, 0, 0], ["S", "2b", 0, 0, 0.5], ["S", "4d", 0, 0.5, 0.25]], "relaxed_in": "r²SCAN", "starting_structure": "a calculated one, made by putting other elements into a structure from the Materials Project or the Crystallography Open Database and relaxing it with the learned potential PET-OMat"}, "values": {"sites": {"Y1": {"Vzz_1e21_V_per_m2": -7.56, "asymmetry": 0.11}, "Y2": {"Vzz_1e21_V_per_m2": -5.14, "asymmetry": 0.0}, "Ga": {"Vzz_1e21_V_per_m2": -2.03, "asymmetry": 0.0, "Vzz_axis": "along c (towards a neighbouring Y)", "isotope": "69Ga", "quadrupole_coupling_size_MHz": 8.39, "highest_NQR_line_MHz": 4.2}, "S1": {"Vzz_1e21_V_per_m2": 2.01, "asymmetry": 0.0, "isotope": "33S", "quadrupole_coupling_size_MHz": 3.38, "highest_NQR_line_MHz": 1.69}, "S2": {"Vzz_1e21_V_per_m2": -1.14, "asymmetry": 0.0, "isotope": "33S", "quadrupole_coupling_size_MHz": 1.91, "highest_NQR_line_MHz": 0.953}}}, "ground_state": {"method": "r²SCAN", "program": "dft", "energy_above_hull_meV_per_atom": 0, "magnetic_order": "none"}, "notes_on_the_results": {"notes": ["By Löwdin's projections, Ga's p orbital along the axis of Vzz holds 0.96 electrons, and the two across it 0.89 each on average. These counts move charge from anions to cations, so they compare only between sites with like neighbours, and to about 0.03 electron. In our tests an imbalance of under 0.2 electron followed the gradient poorly.", "At Y1, Y2, S1 and S2, a coarser mesh of k-points may change the gradient by up to a quarter, or by 0.04 × 10²¹ V/m² where it is small."]}, "run_times": {"this_property": ["r²SCAN single point with electric field gradients (8 atoms, 2,304 k-points): 8 s on 16 vCPUs (AMD EPYC).", "r²SCAN single point with electric field gradients (8 atoms, 1,024 k-points): 11 s on 4 vCPUs (AMD EPYC).", "r²SCAN single point (8 atoms, 600 k-points): 16 s on 4 vCPUs (AMD EPYC).", "Together these used 3.9 vCPU-minutes."]}}